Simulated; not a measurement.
{"formula": "Zr4AlSnN2", "space_group": "P-6m2", "property": "Mössbauer parameters", "of": {"nucleus": "119Sn"}, "method": {"name": "r²SCAN", "program": "dft", "known_error": "In our tests its isomer shifts missed 27 measured ones by 0.12 mm/s on average, and its splittings were typically a quarter off, and too large for tin(II)."}, "notes": ["The parameters are for atoms at rest. Velocities are for the γ ray of 23.87 keV. The splitting has the sign of eQVzz, for the excited level's tabulated quadrupole moment Q of −132 mb (Stone, IAEA, INDC(NDS)-0833, 2021).", "The isomer shift is against CaSnO₃ or SnO₂, from the density at the nucleus by a straight line that is fitted to the measured shifts of 27 sites. How well it ranks similar crystals hasn't been tested.", "Spin–orbit coupling is left out, which can move the gradients at and beside Sn. In our tests it moved some heavy elements' by next to nothing, and Bi's in Bi₂Se₃ by over half."], "structure": {"cell": {"a": 3.269, "c": 14.537}, "sites": [["Zr", "2g", 0, 0, 0.3345], ["Zr", "2h", "1/3", "2/3", 0.1592], ["Al", "1a", 0, 0, 0], ["Sn", "1d", "1/3", "2/3", 0.5], ["N", "2i", "2/3", "1/3", 0.2455]], "relaxed_in": "r²SCAN", "starting_structure": "a calculated one from the Open Quantum Materials Database"}, "values": {"sites": {"Sn": {"isomer_shift_mm_per_s": 1.99, "quadrupole_splitting_mm_per_s": 2.31, "Vzz_1e21_V_per_m2": -27.9, "asymmetry": 0, "Vzz_axis": "along c"}}}, "ground_state": {"method": "r²SCAN", "program": "dft", "energy_above_hull_meV_per_atom": 91, "magnetic_order": "none"}, "notes_on_the_results": {"notes": ["By Löwdin's projections, Sn's valence shell holds 1.40 s and 2.85 p electrons, of which the p orbital along the axis of Vzz holds 1.19 electrons, and the two across it 0.83 each on average. These counts move charge from anions to cations, so they compare only between sites with like neighbours, and to about 0.03 electron. In our tests such counts followed large changes of a gradient, but not always those of about 10%. In a few test crystals an s electron was worth about +3.6 mm/s of shift, and a p electron −0.4."]}, "run_times": {"this_property": ["r²SCAN single point with electric field gradients (8 atoms, 3,750 k-points): 19 s on 16 vCPUs (AMD EPYC).", "r²SCAN single point with electric field gradients (8 atoms, 1,805 k-points): 28 s on 4 vCPUs (AMD EPYC).", "r²SCAN single point (8 atoms, 900 k-points): 24 s on 4 vCPUs (AMD EPYC).", "Together these used 8.5 vCPU-minutes."]}}